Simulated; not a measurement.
{"formula": "Cu3VSe2S2", "space_group": "Cmm2", "property": "effective masses", "method": {"name": "r²SCAN without spin–orbit coupling or phonons, as the bare bands' conductivity masses, averaged over each edge's carriers at 300 K", "program": "The DFT code and BoltzTraP2 26.3.1"}, "notes": ["A carrier's mass is the harmonic mean over directions.", "The distance to the next band is the least at one k-point, among the states within 0.1 eV of the edge.", "Coordinates of k are in the reciprocal axes of the conventional cell.", "The remaining notes are on the crystal's structure and ground state.", "r²SCAN puts Cu's and Ag's filled d levels too high, so such a compound's gap is typically 0.6 to 1.1 eV too narrow, and can close."], "caution": "Some of these results are doubtful; see the notes after them.", "values": {"electron_mass_mₑ": 2.1, "electron_masses_by_direction_mₑ": {"along a": 2.0, "along b": 2.1, "along c": 2.3}, "electron_density_of_states_mass_mₑ": 3.6, "effective_density_of_conduction_states_at_300_K_per_cm3": 1.7e+20, "conduction_bottom_at": "zone-boundary point k = (0, 0, 0.5)", "distance_to_the_next_conduction_band_eV": 0.08, "hole_mass_mₑ": 0.83, "hole_masses_by_direction_mₑ": {"along a": 0.81, "along c": 0.83, "along b": 0.85}, "hole_density_of_states_mass_mₑ": 1.1, "effective_density_of_valence_states_at_300_K_per_cm3": 2.9e+19, "valence_top_at": "zone-boundary point k = (0, 1, 0.5)", "distance_to_the_next_valence_band_eV": 0.01}, "structure": {"cell": {"a": 7.615, "b": 7.886, "c": 5.475}, "sites": [["Cu", "2a", 0, 0, 0], ["Cu", "4c", 0.25, 0.25, 0.4821], ["V", "2a", 0, 0, 0.4928], ["Se", "4d", 0.2524, 0, 0.7372], ["S", "4e", 0, 0.2274, 0.258]], "relaxed_in": "r²SCAN", "starting_structure": "a calculated one from the Materials Project"}, "ground_state": {"method": "r²SCAN", "program": "dft", "energy_above_hull_meV_per_atom": 0, "magnetic_order": "none"}, "notes_on_the_results": {"notes": ["The gap of these bands, 1.04 eV, is well under HSE06's with spin–orbit coupling, 1.77, so their edges may be other states than the real ones, or have other shapes."], "on_the_method": {"known_error": "These bands' gap is far from HSE06's, which our tests don't cover, and a light band's mass can then be off by a factor of two or more."}}, "run_times": {"this_property": ["r²SCAN single point with band energies, 2 runs (8 atoms, 54 k-points): 13 s (bands at 23 k-points) and 23 s (bands at 63 k-points) on 4 vCPUs (AMD EPYC).", "r²SCAN single point with band energies, 4 runs (8 atoms, 54 k-points): from 11 s (bands at 249 k-points) to 25 s (bands at 320 k-points) on 16 vCPUs (AMD EPYC), summing to 71 s.", "BoltzTraP2, band interpolation and Boltzmann transport (8 atoms, 6 bands, 581 irreducible k-points): 28 s on 4 vCPUs (AMD EPYC).", "Together these used 23 vCPU-minutes."]}}